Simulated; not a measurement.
{"formula": "Mn2AsP", "space_group": "P-6m2", "property": "magnetic ground state among collinear orders", "method": {"name": "r²SCAN", "program": "dft", "known_error": "On metals of V to Ni other than oxides and halides in our tests, it told rightly whether a magnet has a net moment or is an antiferromagnet in 82 of 96, made strong magnets' net moments 14% too large on average, and gave moments to 13 of 22 that have no magnetic order. Its competing phases and elements may have used any of our builds. Put on one zero, their energies agreed within 0.13 meV per atom in nine of ten, but about one magnetic run in fifty ended in another state."}, "notes": ["The moments are spins alone, and a site's is that within a sphere whose radius is about 0.4 of its atom's shortest bond.", "Plain r²SCAN's moments in the antiferromagnetic metals that we tested were about right where the measured ones are large, but 1 to 2 μB too high where those are about 2 μB or less. Plain r²SCAN also gives moments, small or large, to many metals that have no magnetic order.", "r²SCAN's large moments on Mn made several metals' volumes over 5% too large in our tests."], "caution": "Some of these results are doubtful; see the notes after them.", "structure": {"cell": {"a": 3.563, "c": 5.678}, "sites": [["Mn", "2g", 0, 0, 0.2636], ["As", "1c", "1/3", "2/3", 0], ["P", "1f", "2/3", "1/3", 0.5]], "relaxed_in": "r²SCAN", "starting_structure": "a calculated one from the Open Quantum Materials Database"}, "values": {"magnetic_order": "antiferromagnetic", "kind_of_order_is_decided_in_this_method": true, "net_moment_μB_per_formula_unit": 0.0, "site_moments_μB": {"Mn": [3.35, -3.35], "As": [0.15, -0.15]}, "list_of_orders": [{"order": "the ground state's order (spins opposed in all of the Mn–Mn pairs at 2.72 Å, none at 2.92 Å and none at 3.64 Å)", "energy_meV_per_magnetic_atom": -3.7}, {"order": "parallel spins", "energy_meV_per_magnetic_atom": 0}, {"order": "spins opposed in all of the Mn–Mn pairs at 2.72 Å, none at 2.92 Å and 1/3 at 3.64 Å", "energy_meV_per_magnetic_atom": 24}, {"order": "spins opposed in all of the Mn–Mn pairs at 2.72 Å, all at 2.92 Å and 2/3 at 3.64 Å", "energy_meV_per_magnetic_atom": 58}]}, "ground_state": {"method": "r²SCAN", "program": "dft", "energy_above_hull_meV_per_atom": 18}, "notes_on_the_results": {"notes": ["By their coarse meshes of k-points, the list's energies can be several meV off.", "The crystal's relaxation began in space group Pmn2_1 with 8 atoms in the primitive cell, and ended within 0.03 Å of the higher symmetry of space group P-6m2.", "Spins are opposed in all of the Mn–Mn pairs at 2.68 Å and in none at 2.99 Å. The spins form (001) layers 2.7 to 3.0 Å apart, two up and two down.", "This is the lowest state found from 26 collinear starts. The list's distances and energies, per Mn, are from rougher runs with fewer k-points, on the structure relaxed from parallel spins. With the two compared states relaxed and with the full k-points, this state lies 22 meV per Mn below parallel spins. The list leaves out further states, from +60 up.", "This order ends lower than in the list, after a relaxation that strains the crystal by up to 2.2%."]}}